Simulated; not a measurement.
{"formula": "MgCr2V2S8", "space_group": "Imm2", "property": "lattice thermal conductivity", "of": {"temperature_K": 300}, "method": {"name": "the phonons' Boltzmann equation with three-phonon, four-phonon and isotope scattering but none by spins, and wave-like tunnelling between branches, on forces from r²SCAN", "program": "The DFT code, phono3py 4.13 and FourPhonon 1.3, with our own scripts for the force constants", "known_error": "In our test of r²SCAN near 300 K on 7 crystals with such strongly damped phonons, it was typically a factor of 1.4 from the measured value, and mostly too low. None of those was a metal or a magnet, or held hydrogen."}, "notes": ["The crystal is taken as perfectly ordered, and any mixing of its elements on one kind of site, as in a solid solution, would usually lower the conductivity, and greatly if their masses differ widely.", "The conductivity is a mean over directions, for the perfect lattice as it is at 0 K, whether or not that survives to this temperature.", "The force constants were fitted to the forces in 106 randomly displaced supercells, without the long-range forces of Born charges, for which the crystal's gap in r²SCAN is too narrow.", "The forces are those of the ferromagnetic state that was calculated, at 0 K. Heat that the spins carry is left out, and so is their scattering of phonons. That scattering would lower the lattice's part, above all where the spins are disordered. In our test at 300 K, MnF₂, MnO and MnTe, and NiO and Fe₂O₃ with a U, came out at 0.7 to 1.4 times their measured conductivities, but Cr₂O₃ at 3.4 times.", "The strongest bonds set the cubic forces' share, which says little of a loosely held atom.", "The carriers' medians are weighted by the heat that each mode carries, and that of the free path needn't be the product of the other two. These medians follow whichever modes still carry the heat, so more scattering can raise them.", "Branches are counted from the lowest at each wavevector.", "The phonons' mesh has 630 wavevectors, and a listed mode's share of the heat is that of all its equivalent wavevectors together. The modes nearest Γ also stand for the longer waves that the mesh misses, so their shares, and those of the lowest frequencies, depend on the mesh.", "Tunnelling between branches is in the conductivity, and is left out of the shares of the heat and of the medians.", "An element's sites are numbered in the order in which the structure lists them.", "The heat capacity and the diffusivity too are the vibrations' alone.", "Wavevectors q are in the reciprocal axes of the conventional cell.", "The remaining notes are on the crystal's structure and ground state.", "r²SCAN can choose the wrong magnetic order, or give one to a crystal that really has none."], "caution": "Some of these results are doubtful; see the notes after them.", "values": {"conductivity_W_per_m_K": 1.6, "conductivity_by_axis_W_per_m_K": {"a": 1.8, "b": 1.5, "c": 1.4}, "isotopically_pure_conductivity_W_per_m_K": 1.6, "conductivity_in_100_nm_grains_W_per_m_K": 1.1, "conductivity_by_axis_within_one_100_nm_grain_W_per_m_K": {"a": 1.3, "b": 1.1, "c": 0.97}, "frequency_below_which_heat_is_carried_in_100_nm_grains_cm-1": {"50%": 58, "90%": 158}, "percent_of_heat_by_the_lowest_three_branches_in_100_nm_grains": 81, "lattice_thermal_diffusivity_mm2_per_s": 0.79, "isochoric_heat_capacity_MJ_per_m3_K": 1.95, "heat_carriers": {"median_free_path_nm": 21, "median_speed_km_per_s": 3.3, "median_lifetime_ps": 6.5, "percent_of_heat_capacity_that_carries_half_the_heat": 0.27}, "frequency_below_which_heat_is_carried_cm-1": {"50%": 45, "90%": 119}, "percent_of_heat_by_frequency_cm-1": {"0 to 40": 47, "40 to 60": 18, "60 to 80": 17, "80 to 100": 7, "100 to 120": 2, "120 to 140": 2, "140 to 160": 1, "160 to 180": 1, "180 to 200": 1, "over 200": 5}, "percent_of_heat_by_branch": {"1": 14, "2": 31, "3": 42, "4": 1, "5": 1, "6": 1, "7 to 39": 10}, "modes_that_carry_the_most_heat": [{"branch": 3, "at": "q = (1/9, 0, 0)", "equivalent_wavevectors": 2, "frequency_cm-1": 32, "speed_km_per_s": 5.8, "lifetime_ps": 47, "percent_of_heat": 9.8}, {"branch": 3, "at": "q = (0, 0, 1/5)", "equivalent_wavevectors": 2, "frequency_cm-1": 37, "speed_km_per_s": 5.4, "lifetime_ps": 34, "percent_of_heat": 8.5}, {"branch": 3, "at": "q = (0, 1/7, 0)", "equivalent_wavevectors": 2, "frequency_cm-1": 38, "speed_km_per_s": 5.5, "lifetime_ps": 25, "percent_of_heat": 6.2}, {"branch": 2, "at": "q = (1/9, 1/7, 0)", "equivalent_wavevectors": 4, "frequency_cm-1": 29, "speed_km_per_s": 3.4, "lifetime_ps": 35, "percent_of_heat": 5.4}, {"branch": 1, "at": "q = (1/9, 0, 1/5)", "equivalent_wavevectors": 4, "frequency_cm-1": 25, "speed_km_per_s": 2.9, "lifetime_ps": 34, "percent_of_heat": 3.9}, {"branch": 3, "at": "q = (1/9, 1/7, 0)", "equivalent_wavevectors": 4, "frequency_cm-1": 45, "speed_km_per_s": 5.0, "lifetime_ps": 9.8, "percent_of_heat": 3.3}, {"branch": 2, "at": "q = (0, 1/7, 1/5)", "equivalent_wavevectors": 4, "frequency_cm-1": 26, "speed_km_per_s": 2.8, "lifetime_ps": 18, "percent_of_heat": 1.9}, {"branch": 2, "at": "q = (1/9, 1/7, 1/5)", "equivalent_wavevectors": 8, "frequency_cm-1": 35, "speed_km_per_s": 3.5, "lifetime_ps": 6.2, "percent_of_heat": 1.8}], "heat_capacity_weighted_anharmonic_linewidth_percent_of_frequency": 4.4, "cubic_forces_at_classical_thermal_displacements_percent_of_harmonic": 19, "four_phonon_percent_of_heat_carrying_phonons_scattering": 11, "tunnelling_percent_of_conductivity": 17}, "structure": {"cell": {"a": 6.93, "b": 7.131, "c": 9.887}, "sites": [["Mg", "2a", 0, 0, 0], ["Cr", "4d", 0, 0.2447, 0.3695], ["V", "4c", 0.217, 0, 0.6018], ["S", "4c", 0.2405, 0, 0.3719], ["S", "4c", 0.2734, 0, 0.853], ["S", "4d", 0, 0.2437, 0.6154], ["S", "4d", 0, 0.2818, 0.1286]], "relaxed_in": "r²SCAN", "starting_structure": "a calculated one from the Materials Project"}, "ground_state": {"method": "r²SCAN", "program": "dft", "energy_above_hull_meV_per_atom": 45, "magnetic_order": "ferromagnetic"}, "notes_on_the_results": {"notes": ["The conductivity would be 12% higher without four-phonon scattering, and 1% lower in the relaxation-time approximation.", "Our own correction for the longest sound waves, which phono3py's mesh samples poorly, gives 16% of the conductivity.", "The grains' walls are taken to scatter every phonon. The conductivity in grains includes 0.26 W/(m K) of tunnelling, which was calculated again with the walls' scattering added to the modes' widths. The values by axis within one grain include tunnelling.", "Tunnelling isn't calculated again for the mean values without four-phonon scattering and with one isotope of each element, but is held at 0.26 W/(m K).", "By the fitted force constants, the lowest optical mode at Γ is 104 cm⁻¹, moving the atoms mostly along c, with 70% of its kinetic energy on V and 23% on S (13% on S1); and the lowest mode of the waves that double the cell, at the zone-boundary point q = (0, 0, 1), is 48 cm⁻¹, with 43% of its kinetic energy on S (18% on S1 and 18% on S2), 41% on V and 15% on Cr. A mode can be low because its atoms are heavy, so these shares needn't show which atom is held most loosely. But a separate calculation by frozen waves gave 36 cm⁻¹ for the lowest mode of the waves that double the cell. So at least one of the two calculations is off there, and the conductivity may be too.", "At 300 K its phonons are strongly damped. Heat then also shifts their frequencies, which is left out, and can change the value by a third or more.", "A separate calculation of its harmonic spectrum, by frozen waves, found no imaginary mode at its own wavevectors.", "The remaining notes are on the crystal's structure and ground state.", "Calculated moments can open a gap as narrow as this crystal's in one that is really a metal, as r²SCAN's do in TaSe₂, though a real gap may also be wider."]}, "run_times": {"this_property": ["Drawing of randomly displaced supercells: 1 s on 4 vCPUs (AMD EPYC).", "r²SCAN single point, 112 runs (spin-polarised): from 34 s (39 atoms, 24 k-points) to 5.4 min (65 atoms, 50 k-points) on 16 vCPUs, summing to 2.4 h.", "phono3py and FourPhonon, phonon Boltzmann transport with three-phonon scattering and randomly sampled four-phonon processes, after a fit of force constants to given forces (13 atoms, 630 three-phonon q-points): 4.4 min on 16 vCPUs (AMD EPYC).", "Together these used 40 vCPU-hours."]}}